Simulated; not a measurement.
{"formula": "K2MnSe2", "space_group": "Ibam", "property": "dielectric response", "method": {"name": "r²SCAN+rVV10 finite displacements for the vibrations and the Born charges, by forces and Berry phases, and HSE06 perturbation theory for the electronic permittivity, at 0 K, in its magnetic order", "program": "dft", "known_error": "In our tests of this method on magnetic insulators in which HSE06 gave a value, most of them with a U, the electronic permittivity was typically 5% from the measured one (12 crystals, whose mean errors reached 10%), and the static one typically 7% (15, many measured at room temperature, whose mean errors reached 21%)."}, "notes": ["The indices and the reflectance, at normal incidence, hold well below the gap and above the vibrations, and the polarisability is by Clausius and Mossotti's relation. A single permittivity is a mean over directions, and the single index and the reflectance follow from the mean electronic permittivity. The principal indices are listed lowest first, and the birefringence is their spread.", "Tensors have x along a and y in the plane of a and b, and a Born tensor is that of the atom at its site's listed position, with a row for each direction of the field.", "The listed frequencies are harmonic, at Γ and transverse, with each degenerate set given once. Stability away from Γ wasn't calculated.", "The remaining notes are on the crystal's structure and ground state.", "Without a U, the gap in r²SCAN+rVV10 of a compound with moments on an open d shell can be several times too narrow.", "r²SCAN+rVV10 can choose the wrong magnetic order, or give one to a crystal that really has none."], "caution": "Some of these results are doubtful; see the notes after them.", "values": {"static_permittivity": 6.89, "electronic_permittivity": 3.81, "ionic_permittivity": 3.08, "refractive_index": 1.95, "principal_refractive_indices": [1.894, 1.908, 2.052], "birefringence": 0.158, "reflectance_below_the_gap": 0.104, "electronic_polarisability_Å3_per_formula_unit": 17.0, "static_permittivity_tensor": [[7.07, 0, 0], [0, 5.97, 0], [0, 0, 7.63]], "electronic_permittivity_tensor": [[3.64, 0, 0], [0, 3.59, 0], [0, 0, 4.21]], "born_charges_e": [{"site": "K", "mean": 1.13, "tensor": [[1.17, 0.2, 0], [0.06, 1.14, 0], [0, 0, 1.07]]}, {"site": "Mn", "mean": 1.42, "tensor": [[1.11, 0, 0], [0, 1.04, 0], [0, 0, 2.1]]}, {"site": "Se", "mean": -1.83, "tensor": [[-1.72, -0.55, 0], [-0.53, -1.66, 0], [0, 0, -2.12]]}], "infrared_active_frequencies_cm-1": [80, 91, 102, 103, 110, 137, 141, 203, 227, 228], "permittivity_that_each_adds": [0.0, 0.01, 0.7, 0.21, 0.64, 0.32, 0.43, 0.5, 0.15, 0.12], "other_optical_frequencies_cm-1": [61, 82, 88, 93, 97, 106, 111, 112, 113, 122, 137, 137, 158, 181, 189, 194, 237], "highest_polar_longitudinal_frequency_cm-1": 244}, "structure": {"cell": {"a": 7.065, "b": 13.13, "c": 6.327}, "sites": [["K", "8j", 0.1634, 0.3543, 0], ["Mn", "4a", 0, 0, 0.25], ["Se", "8j", 0.1981, 0.1061, 0]], "relaxed_in": "r²SCAN+rVV10", "starting_structure": "a measured one from the Crystallography Open Database"}, "ground_state": {"method": "r²SCAN+rVV10", "program": "dft", "energy_above_hull_meV_per_atom": 0, "magnetic_order": "antiferromagnetic"}, "notes_on_the_results": {"notes": ["Those differ slightly, which adds to the error of any difference between the runs, and can by itself fail a check.", "Perturbation theory here doesn't take r²SCAN with spin, so the electronic permittivity is HSE06's, on the same structure. The field's k-mesh was a little too coarse. So HSE06's response is corrected by half of the change that PBEsol+U shows from that mesh to a converged one, since HSE06's electronic permittivity changed by about that share in our tests. Uncorrected, the mean electronic permittivity is 3.78.", "Of the 3.08 that the ions add to the mean permittivity, 0.70 comes from the vibration at 102 cm⁻¹ (kinetic energy 58% K and 42% Se), 0.64 from that at 110 cm⁻¹ (73% K and 18% Se) and 0.50 from that at 203 cm⁻¹ (72% Mn and 28% Se). The polar vibrations' mean frequency, weighted by what each adds and taken over inverse squares, is 125 cm⁻¹.", "The lowest optical vibration's kinetic energy is 95% Se, and the highest one's 67% Mn and 32% Se.", "The structure's symmetry forbids piezoelectricity.", "For comparison, the crystal was relaxed again and calculated wholly in PBEsol, with a U of 3.9 eV on Mn, without dispersion forces. Its volume there is 2.0% larger. Its gap on the k-mesh is then 2.30 eV. That gives a mean electronic permittivity of 4.17 and a static one of 8.16, with the lowest vibration at 59 cm⁻¹. That relaxation, and any run in PBEsol with phonons or Berry phases, count in this record's times, but not in its values."]}, "run_times": {"this_property": ["r²SCAN+rVV10 finite-difference Γ-point phonons with their ground state (10 atoms, 48 k-points, spin-polarised): 2.0 min on 16 vCPUs (AMD EPYC).", "r²SCAN+rVV10 single point with Berry-phase polarisation, 11 runs (10 atoms, 5×5×5 k-mesh, spin-polarised): 12 to 35 s each on 16 vCPUs (AMD EPYC), summing to 4.5 min.", "HSE06 single point (10 atoms, 16 k-points, spin-polarised): 28 s on 16 vCPUs (AMD EPYC).", "HSE06 DFPT permittivity and Born charges with their ground state (10 atoms, 16 k-points, spin-polarised): 23 min on 32 vCPUs (AMD EPYC).", "PBEsol+U single point, 3 runs (10 atoms, spin-polarised): from 16 s (32 k-points) to 36 s (128 k-points) on 4 vCPUs (AMD EPYC), summing to 80 s.", "PBEsol+U single point with band energies, 2 runs (10 atoms, 128 k-points, bands at 60 k-points, spin-polarised): 16 to 20 s each on 16 vCPUs (AMD EPYC).", "PBEsol+U single point with band energies, 2 runs (10 atoms, 128 k-points, bands at 11 k-points, spin-polarised): 25 to 31 s each on 4 vCPUs (AMD EPYC).", "PBEsol+U DFPT permittivity and Born charges with their ground state (10 atoms, 16 k-points, spin-polarised): 3.0 min on 4 vCPUs (AMD EPYC).", "PBEsol+U DFPT permittivity and Born charges with their ground state (10 atoms, 48 k-points, further k-points of its own for the field's response, spin-polarised): 39 s on 16 vCPUs (AMD EPYC).", "PBEsol+U relaxation (10 atoms, 32 k-points, spin-polarised, 5 steps): 21 s on 4 vCPUs (AMD EPYC).", "PBEsol+U DFPT Γ-point phonons, permittivity and Born charges with their ground state (10 atoms, 48 k-points, further k-points of its own for the field's response, spin-polarised): 75 s on 16 vCPUs (AMD EPYC).", "Together these used 15 vCPU-hours."]}}